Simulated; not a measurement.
{"film": "amorphous InGaZnO₄ of low density (5.53 g/cm³)", "defect": "one added H", "method": "Plane-wave PAW DFT in VASP 6.6.1, with the potentials In_d, Ga_d_GW, Zn, O and H, at 450 eV, in a periodic amorphous cell of about 72 metal atoms, made self-consistent at the one k-point (¼, ¼, ¼). Each run begins with a rough one in PBEsol, which in a charged cell gives a BRMIX warning, as it starts from neutral atoms. Every run is a single point at a structure that r²SCAN relaxed in our DFT code, in a cell that a learned potential had quenched. A defect's structure is a minimum from a search about one site. It needn't be the lowest there, nor its charge the stable one. The cell has one defect for about 100 O, and a uniform background cancels any charge. Its O are matched to the perfect film's by the least movement, which also names any vacant site, and a distance from the defect is from the nearest of that site and its H. r²SCAN and LAK are meta-GGAs, and HSE06 is a screened hybrid. A quadrupole coupling, as NMR sees it, is C_Q = eQV_zz/h, where V_zz is the largest principal value in size of the electric field gradient at the nucleus, with the atoms at rest and no spin. η is that tensor's asymmetry, from 0 to 1, and near 1 the sign of C_Q means little. Q is 2.85783 for ²H, −25.58 for ¹⁷O, 772 for ¹¹⁵In, 107 for ⁷¹Ga and 122 for ⁶⁷Zn, in mb (Pyykkö, Mol. Phys. 116, 1328, 2018), the last good to 8%. The cores are frozen, so their polarisation is left out. The atoms described are any H, any hydroxyl's O, the nearest metal to any H on metal and, where electrons are trapped, the nearby metal or pair of metals whose spheres gain most s electrons in r²SCAN. Beside an H, those must also match the metals that hold the electrons in our DFT code. If that leaves no O or no metal, the most changed one is added, which is that within 4 Å whose 1s level the defect moves most, up or down. In, Ga and Zn count as bonded to O within 2.65, 2.35 and 2.5 Å, and to H within 2.45, 2.2 and 2.25, and H to O within 1.3.", "film's_making": "The film is modelled by 8 cubic, periodic and stoichiometric cells of 168 atoms, with no surface and no hydrogen of their own. A learned potential cooled each from a melt, at 10 K/ps from 1,900 to 700 K, in a swollen box that it then released, which left it less dense, with wider voids. r²SCAN relaxed the cells to zero pressure, though a cube keeps a shear stress of about 1 GPa, and aged them: it put a vacancy (neutral, and +2) or a proton at each O, or a hydride beside each metal atom, relaxed, undid that and relaxed again, and kept any form that was over 0.04 eV lower with no O–O or metal–metal bond. A wider search can still find lower ones. A sputtered or ALD film isn't made so, and its structure may differ.", "known_errors": "Against PySCF's r²SCAN with all electrons in 11 small molecules, the gradients at In, Ga and Zn were on average 10 to 12% too small with the usual potentials, and 2 to 4% with semicore ones, which free the next s and p shells. With either they were about 4% too small at O, and 3% too large at H. In four cells of amorphous InGaZnO₄, semicore potentials raised In's by 10%, Ga's by 9% and Zn's by 4%. No value here is corrected for that. In five defects' cells with the usual potentials, a cutoff of 600 eV or four k-points moved an element's in r²SCAN by under 1% on average. No larger cell was tried, and no second code has repeated a film.", "lab_check": "Against seven measured couplings of Zn, Ga and O in crystalline oxides and hydroxides, r²SCAN's median miss was 20%, which misses our bar of 15%, LAK's 20% and HSE06's 18%. r²SCAN's were 20 to 26% too small at three Ga, 43% at the one Zn, and up to 17% too large at three O. With semicore potentials, which we tried afterwards, its median miss was 18%. We found none at In or H, or in a film.", "series": "Quadrupole couplings: added H atoms in amorphous InGaZnO₄ of low density (5.53 g/cm³)", "cell": {"name": "cell 4, site 86", "atoms_with_no_defect": "In24 Ga24 Zn24 O96", "side_Å": 13.16, "film's_density_g/cm³": 5.53}, "charge": "+1", "hydrogen_is": "a hydroxyl", "atoms_within_4_Å_of_the_defect_or_described_below,_by_their_numbers_in_this_cell,_xyz_in_Å": "H 168: 0.00 0.00 0.00; O 95: -0.35 0.62 -0.67; O 86: -0.30 -1.93 0.86; Ga 37: -2.14 -0.07 -1.02; Ga 45: 0.64 2.50 -0.22; Zn 63: 0.94 0.32 -2.42; O 90: -2.71 -0.18 0.76; O 116: 1.84 1.88 1.08; Zn 50: -1.47 -1.11 2.18; O 78: 2.38 -0.63 -1.55; O 138: -0.66 2.66 1.22; Ga 31: 1.97 -2.22 -0.69; Ga 47: -1.13 -2.87 -0.47; Zn 54: -2.23 1.59 1.50; O 127: -2.05 -1.80 -1.63; O 102: 1.76 2.07 -1.70; O 150: -1.20 0.63 3.05; O 83: -0.48 -0.42 -3.40; In 21: 0.60 1.90 2.84; O 123: 2.46 -2.23 1.10; O 107: 0.53 -3.37 -1.23; Zn 57: 3.36 1.23 -0.97; O 135: -3.14 1.27 -1.70; In 16: 0.92 -3.18 2.14", "nuclei": [{"nucleus": "²H of atom 168", "is": "a hydroxyl's H", "neighbours_(and_how_many_O_each_metal_has)": "nearest O at 0.976 and 2.13 Å; its O has Ga at 1.95 Å (4 O), Ga at 2.17 Å (5 O), Zn at 2.20 Å (5 O)", "C_Q_MHz": {"r²SCAN": 0.268, "LAK": 0.267, "HSE06": 0.269}, "η": {"r²SCAN": 0.04, "LAK": 0.04, "HSE06": 0.04}}, {"nucleus": "¹⁷O of atom 95", "is": "a hydroxyl's O", "neighbours_(and_how_many_O_each_metal_has)": "Ga at 1.95 Å (4 O), Ga at 2.17 Å (5 O), Zn at 2.20 Å (5 O); H at 0.976 Å", "from_the_defect_Å": 0.98, "in_the_perfect_film": "Ga at 1.83 Å (4 O), Ga at 1.90 Å (5 O), Zn at 1.97 Å (4 O)", "moved_from_there_Å": 0.38, "in_the_perfect_film_in_r²SCAN": {"C_Q_MHz": -5.03, "η": 0.88}, "C_Q_MHz": {"r²SCAN": -6.04, "LAK": -6.39, "HSE06": -6.01}, "η": {"r²SCAN": 0.97, "LAK": 0.88, "HSE06": 1.0}}, {"nucleus": "⁷¹Ga of atom 45", "is": "the most changed metal within 4 Å", "neighbours": "O at 1.86, 1.87, 1.90, 1.95 and 2.17 Å; nearest metal In at 3.04 Å", "from_the_defect_Å": 2.59, "in_the_perfect_film": "O at 1.88, 1.90, 1.92, 1.95 and 2.00 Å; nearest metal Zn at 2.90 Å", "moved_from_there_Å": 0.17, "in_the_perfect_film_in_r²SCAN": {"C_Q_MHz": 6.2, "η": 0.98}, "C_Q_MHz": {"r²SCAN": 29.0, "LAK": 29.3, "HSE06": 30.0}, "η": {"r²SCAN": 0.07, "LAK": 0.06, "HSE06": 0.07}}], "other_atoms_within_4_Å": {"columns": "the atom (and its neighbours), its distance from the defect in Å, C_Q in MHz in the perfect film in r²SCAN, the same here in r²SCAN, LAK and HSE06, and η here in r²SCAN", "rows": ["O 86 (InGaZn) 2.13 2.56 1.98 -1.87 2.12 0.96", "Ga 37 (4 O) 2.37 10.1 -18.6 -18.6 -19.4 0.69", "Zn 63 (5 O, was 4 O) 2.62 28.2 -27.5 -27.8 -28.7 0.41", "O 90 (GaZn3) 2.82 -2.60 -2.76 -2.62 -2.90 0.75", "O 116 (In2Ga) 2.84 4.77 4.33 3.92 4.59 0.42", "Zn 50 (5 O) 2.86 -13.3 -10.4 -10.6 -10.8 0.47", "O 78 (GaZn3) 2.91 -4.16 -3.77 -3.67 -3.85 0.57", "O 138 (In2GaZn) 3.00 0.78 -1.11 -1.04 -1.09 0.50", "Ga 31 (4 O) 3.05 13.3 11.2 11.3 11.6 0.26", "Ga 47 (4 O) 3.12 15.2 14.7 14.6 15.2 0.76", "Zn 54 (4 O) 3.12 39.2 35.0 35.6 35.3 0.14", "O 127 (Ga2Zn) 3.18 5.70 5.47 5.15 5.60 0.51", "O 102 (InGaZn2) 3.20 2.35 2.54 2.36 2.64 0.51", "O 150 (In2Zn3) 3.34 -1.54 -1.32 -1.29 -1.37 0.81", "O 83 (GaZn2) 3.46 3.78 3.27 2.87 3.52 0.43", "In 21 (6 O) 3.47 223 179 177 188 0.94", "O 123 (In2Ga) 3.50 5.36 5.55 5.09 5.83 0.59", "O 107 (Ga3) 3.63 5.44 5.26 4.99 5.38 0.30", "Zn 57 (4 O) 3.71 -38.2 -35.0 35.7 -35.9 1.00", "O 135 (InGa2) 3.79 5.74 5.19 4.77 5.39 0.57", "In 16 (5 O) 3.94 218 221 218 232 0.53"]}, "run_times": ["r²SCAN ground state, with core levels and field gradients, in VASP, 2 runs (168 to 169 atoms): 482 to 605 s each on 16 vCPUs (AMD EPYC, Intel Xeon).", "LAK ground state, with core levels and field gradients, in VASP (169 atoms): 779 s on 16 vCPUs (Intel Xeon).", "HSE06 ground state, with core levels and field gradients, in VASP (169 atoms): 3,016 s on 16 vCPUs (Intel Xeon)."]}